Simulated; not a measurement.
{"material": "amorphous SiO₂/largely crystalline HfO₂ with an oxide layer of 50% Al and 50% Ce, at 10.9×10¹⁴ cations/cm²", "family": "thinner and thicker dipole layers between amorphous silica and largely crystalline hafnia", "design": {"dopant": "Al", "codopant": "Ce", "share": 50, "cations": 12}, "added_cations_1e14_per_cm2": {"Al": 5.44, "Ce": 5.44}, "method": "Learned potentials made this structure. NEP89 quenched the two films, and PET-MAD relaxed them, and then, with every mass set to 25 u, melted the middle of the stack at 5000 K, held it at 3200 K for 4.5 ps, cooled it to 1400 K in 9 ps and then to 100 K, and relaxed it. r²SCAN in our DFT code at 500 eV (PAW, Γ point, dipole correction) then relaxed it for up to 12 steps, towards 0.12 eV/Å. Atoms tagged 0 stayed where the potentials put them, and those tagged 2 moved as one body. The undoped stacks' and crystalline oxides' values were calculated beforehand in our DFT code, with the same PAW files. A threshold shift is the vacuum step of a blank, which is the same stack with a layer of HfO₂, less this stack's. The blank's layer has as many cations as this one. What HSE06 adds to the blank is taken from a blank with eight. No cell was tested for whether bonds still join the silica to the hafnia.", "check_against_measurements": {"summary": "At these doses this method failed its check, on La, Al and Y. With 4 cations their shifts from the blank were 0.165 V off (root mean square), where predicting no shift gives 0.166, and with 12 they were 0.37 V off, against 0.29. From the stack with no layer, which wasn't the check's zero, they were 0.05 and 0.20 V off. At both doses the three came out in the measured order, and differences between them were 0.04 and 0.31 V off, against 0.26 and 0.47 for predicting none. The measured values were interpolated or scaled from other doses. The other elements, and the gap, thickness and energy, are unchecked.", "properties": {}}, "limits": "There is no silicon channel, gate metal or fixed charge, and the layer was put at the interface by hand. The potentials have no explicit long-range electrostatics. PET-MAD's energies favour large dipoles more than r²SCAN's do, so it probably exaggerates differences between layers. The slab's free faces can set its gap. The melt's height is fixed by an assumed volume for each oxide, which the added thickness mostly repeats.", "zero_of_the_shifts": "The blank only adds HfO₂ to HfO₂, which should shift nothing, yet its vacuum step lies 0.41 ± 0.05 V from that of the stack with no layer, for an unknown cause. So the zero of these shifts is unsure by about that much, and those from the blank were mostly more negative than the measured ones.", "cells": 122, "threshold_shift_V": {"mean": -0.475, "standard_error": 0.065}, "added_thickness_angstrom": {"mean": 3.705, "standard_error": 0.024}, "slab_gap_r2SCAN_plus_HSE06_opening_eV": {"mean": 2.591, "standard_error": 0.081}, "energy_per_cation_from_crystalline_oxide_eV": {"mean": 0.442, "standard_error": 0.023}, "single_cells_shifts_V": [-1.23, 0.4, -0.16, 1.69, -0.52, -0.62, -0.87, -1.91, -0.76, 1.12, -0.23, 0.31, -1.71, -0.28, -0.91, 0.04, 0.04, -0.72, -0.91, -0.12, -0.28, -0.97, 0.05, -0.57, -0.54, -0.26, -0.39, 0.43, -0.64, 0.87, -1.99, -0.74, -1.67, -1.16, 0.32, -0.15, -0.55, -0.64, -0.88, 0.37, 0.09, 0.01, -0.49, -0.92, -0.75, -0.16, 1.15, -0.31, -1.04, -1.06, -0.8, -0.54, -0.23, -0.86, 0.88, -0.4, -0.96, -0.66, 0.44, -1.07, 0.31, -0.74, -0.61, -0.85, 0.36, -1.41, -0.34, 0.61, -2.06, -0.26, -1.75, -0.82, -1.77, -1.41, -0.94, -0.76, -0.11, 0.04, -0.85, -0.1, -0.68, -0.35, 1.22, 0.63, 0.39, 0.0, -0.25, -0.12, -1.38, -0.06, -1.35, -0.88, -0.48, 0.57, -0.07, -0.92, -0.29, -0.11, -1.0, -1.73, -0.72, -0.95, -0.53, -1.05, -0.59, 0.26, -1.02, -0.92, 0.2, -0.86, 0.57, -0.84, 0.06, -0.91, -0.04, -0.59, -0.81, -0.34, -0.09, -2.58, -0.56, -0.9], "report": "Means over 122 cells, each ± its standard error. Learned potentials melted, quenched and relaxed them, and r²SCAN relaxed their middles further.\nLeft out: 5 because the gap was under 0.2 eV; 1 because the run crashed or passed its time limit.\nThreshold shift from the blank: −0.47 ± 0.07 V. Single cells scatter by 0.72 V, with quartiles of −0.91, −0.54 and −0.06 V.\nThat is a dipole of −0.12 ± 0.02 D for each added cation, counted positive where the hafnia's side is positive.\nFrom the stack with no layer, the shift would be −0.06 ± 0.07 V. At this dose that zero came nearer the measurements, on the three elements that were compared.\nFormal ionic charges on the same atoms, with no electronic screening, would give −2.84 ± 0.35 V from the blank.\nIn 4 of the cells, HSE06 at fixed atoms moves the shift by −0.05 ± 0.04 V. That isn't included.\nMeasured with Al alone, in other stacks: +40 mV for each 10¹⁴/cm² (Suarez-Segovia et al., IEEE Electron Device Letters), and +0.12 V for 0.56 nm of its oxide (Zheng et al., IEEE Transactions on Electron Devices, 2022).\nNo measured shift was compared for Ce.\nAl: effective coordination number 4.2, with Al–O bonds of 1.79 Å. Of its oxygens, 36% also bind Si and 46% Hf. Its depths have a standard deviation of 2.3 Å.\nCe: effective coordination number 4.8, with Ce–O bonds of 2.22 Å. Of its oxygens, 35% also bind Si and 47% Hf. Its depths have a standard deviation of 2.3 Å.\nAgainst the stack with no layer, Si–O–Si bridges change by −3.7 ± 0.2 a cell, and oxygens on just one Si by +7.6 ± 0.5. Against the blank, whose HfO₂ itself opens about two bridges, they change by −1.4 ± 0.2 and +2.8 ± 0.5.\nThickness added to the stack with no layer: +3.71 ± 0.02 Å. The melt was held 3.69 Å taller, by an assumed 33.9 Å³ for each added cation with its oxygen, so this thickness mostly repeats an input.\nGap of the whole slab: 2.59 ± 0.08 eV, against 5.09 in the blank. It is r²SCAN's mean of 1.15 eV, plus the 1.44 eV that HSE06 adds in 4 of the cells.\nIn r²SCAN the highest filled state lies 93% on O, with 33% in the two unmelted outer layers. In r²SCAN the lowest empty state lies 96% on Ce, with 0% in the two unmelted outer layers. A state's shares are as our DFT code divides it among the atoms, and another division would give other shares.\nEnergy to take in a cation from Al₂O₃ (space group 167, relaxed in r²SCAN in VASP) and CeO₂ (space group 225, relaxed in r²SCAN in VASP): +0.44 ± 0.02 eV. It includes what the fast quench leaves in the glass.\nThe blank's layer has as many cations as this one. What HSE06 adds to the blank is taken from a blank with eight. No cell was tested for whether bonds still join the silica to the hafnia.\nr²SCAN's root mean square force on the melted atoms was 0.28 eV/Å before it relaxed them. The largest force left in a cell has a median of 0.10 eV/Å, and is at most 3.45.", "run_times": ["melt and quench of 2 cells with the learned potential PET-MAD, 64 runs (177 atoms): 2,208 to 4,843 s each on 4 vCPUs (AMD EPYC, Intel Xeon).", "r²SCAN relaxation in our DFT code, 127 runs (177 atoms): 506 to 12,526 s each on 16 vCPUs (AMD EPYC, Intel Xeon).", "HSE06 single point in our DFT code, 4 runs (177 atoms): 598 to 713 s each on 16 vCPUs (AMD EPYC).", "r²SCAN relaxation in our DFT code, with no result as it passed its time limit: 21,604 s on 16 vCPUs (AMD EPYC)."]}